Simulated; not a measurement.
{"formula": "CsRbEu2Bi2", "space_group": "P4mm", "property": "magnetocrystalline anisotropy and orbital moments", "method": {"name": "r²SCAN with spin–orbit coupling, in the projected form, by second variation, and then self-consistently, without the spins' canting", "program": "dft", "known_error": "On insulators of Gd and Eu in our tests, the results that passed our checks missed the measured anisotropy by up to 0.4 meV for each such atom. r²SCAN has no unique form for spins that can tilt. On 60 random magnets with small cells, in the DFT code but with older PAW data and coarser k-meshes, the spin–orbit part in its multicollinear form, which we trust less, differed from the projected form's by a median of 21%, and had the other sign for 6."}, "notes": ["These values belong to the calculated collinear order, which may well not be the real one, and another order would have others.", "A half-filled f shell has next to no orbital moment, so its own anisotropy is small. In our tests on gadolinium and on compounds of it and of europium, the results that passed our checks missed the measured anisotropy by up to 0.4 meV for each such atom in insulators, in r²SCAN, and by up to 1.8 in metals, in PBEsol. Semilocal functionals put europium's filled f levels too high, so where they come near the Fermi level the miss can be larger. In our tests on its compounds they mostly came so near that no result passed them.", "The anisotropy is for 0 K, and includes the dipolar energy. We haven't tested the orbital moments against measurements.", "An element's sites are numbered as they come in the structure.", "The remaining notes are on the crystal's structure and ground state.", "r²SCAN can make the volume of a compound of divalent Eu 5% too small.", "r²SCAN puts europium's filled 4f states too high, so the real gap may be much wider than r²SCAN's.", "The ground state's two gaps alone don't show whether spin–orbit coupling has inverted the bands.", "With spin–orbit coupling a gap in r²SCAN+rVV10 is usually too narrow, unless the bands are inverted, so it needn't be nearer the real one than the gap without.", "r²SCAN+rVV10 can choose the wrong magnetic order, or give one to a crystal that really has none."], "caution": "Some of these results are doubtful; see the notes after them.", "values": {"anisotropy_constant_MJ_per_m3": 0.0078, "anisotropy_energy_meV_per_magnetic_atom": 0.0067, "easy_axis": "c", "direction_is_clear_of_the_known_error": false, "spin_magnetisation_T": 0.59, "orbital_moments_μB": {"spins along c": {"Eu": -0.066, "Bi1": 0.012, "Bi2": 0.013}, "spins along a": {"Eu": -0.049, "Bi1": 0.014, "Bi2": 0.014}}}, "structure": {"cell": {"a": 5.589, "c": 8.842}, "sites": [["Cs", "1a", 0, 0, 0], ["Rb", "1b", 0.5, 0.5, 0.2666], ["Eu", "2c", 0.5, 0, 0.6336], ["Bi", "1a", 0, 0, 0.4316], ["Bi", "1b", 0.5, 0.5, 0.8374]], "relaxed_in": "r²SCAN+rVV10", "starting_structure": "a calculated one from the Open Quantum Materials Database"}, "ground_state": {"method": "r²SCAN+rVV10", "program": "dft", "energy_above_hull_meV_per_atom": 17, "magnetic_order": "ferromagnetic", "kind_of_order_is_decided_in_this_method": false}, "notes_on_the_results": {"notes": ["Spin–orbit coupling is added to the collinear state by second variation, and then self-consistently. In r²SCAN the spin moments within atomic spheres are Eu 6.94, Bi1 −0.07, Bi2 −0.07 μB. Without spin–orbit coupling, and on a rough k-mesh, the gap is about 0.4 eV. With the coupling, the narrowest in the self-consistent runs is 0.10 eV.", "The easy axis comes out as c. Spins at right angles to it, along a, cost 0.0067 meV per magnetic atom more, so K = 0.008 MJ/m³, to within about 0.045 from the k-points and their smearing. K is too near its error, so which direction is easier isn't settled.", "In meV per magnetic atom, the energy along a less that along c is made of +0.153 from spin–orbit coupling in second variation, +0.032 from making it self-consistent and −0.178 from the dipolar fields between the atoms (without a sample's shape). Half the change in each element's spin–orbit energy is Cs −0.017, Rb −0.006, Eu +0.224, Bi −0.068. That splits what two elements cause together equally between them, and would add up to the first part if second order were exact.", "Orbital moments are means over a site's atoms, projected on orthogonalised (Löwdin) atomic orbitals, in second variation, and positive where parallel to the atom's spin.", "The anisotropy field 2|K|/M would be 0.0330 T and the hardness 0.17, but no field, magnetic hardness or energy product is given as a value, since K's sign isn't settled.", "The dipolar part is summed over the spin density of the run without spin–orbit coupling. It leaves out each atom's field on itself, taking an atom to be all the points that lie nearest to it. With touching spheres as the atoms, it would be −0.181 meV per magnetic atom, in place of −0.178.", "In its projected form, r²SCAN sees the spin density only along the direction that is being tested, so a tilt of the spins away from that direction has no exchange field. Symmetry lets the spins cant when they lie along some of these directions. The projected form leaves out the energy of that canting, which can exceed the whole anisotropy, and reverse its sign. Second variation in the multicollinear form, which includes canting but can also give an ion a false anisotropy, above all one of spin ½, would make the whole energy along a less that along c +0.0391 meV per magnetic atom, in place of +0.0067.", "The finest k-mesh has 600 points, with a smearing of 0.05 eV. The directions are compared by their free energies at that smearing. The PAW data and the cutoff, of 363 eV, are the defaults of the DFT code.", "The remaining notes are on the crystal's structure and ground state.", "The magnetic order is undecided, since the lowest states are too close to rank with confidence."]}, "run_times": {"this_property": ["r²SCAN single point (6 atoms, 75 k-points, spin-polarised): 7 s on 8 vCPUs (Intel Xeon).", "NumPy and SciPy, dipolar sum over the spin density: 2 s on 8 vCPUs (Intel Xeon).", "r²SCAN single point with force-theorem magnetic anisotropy, continued from the converged state (6 atoms, 75 k-points, 600-point k-mesh for the non-self-consistent bands, spin-polarised): 41 s on 8 vCPUs (Intel Xeon).", "r²SCAN+SOC single point, 2 runs (6 atoms, 600 k-points, non-collinear): 41 to 91 s each on 8 vCPUs (Intel Xeon).", "r²SCAN single point with force-theorem magnetic anisotropy (6 atoms, 75 k-points, 600-point k-mesh for the non-self-consistent bands, spin-polarised): 50 s on 8 vCPUs (Intel Xeon).", "Together these used 31 vCPU-minutes."]}}